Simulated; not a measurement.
{"formula": "BaSe2S", "space_group": "P-42_1m", "property": "infrared spectrum", "method": {"name": "r²SCAN+rVV10, from the harmonic vibrations at Γ and the Born charges, with the response to a field in r²SCAN", "program": "dft", "known_error": "In our tests of r²SCAN on 200 measured infrared and Raman lines of 41 crystals, half of the frequencies were within 1.6% and nine in ten within 7%, soft ones worst, but no intensity was compared with a measurement."}, "notes": ["By symmetry, the optical modes are 3A1 + 2B1, seen in Raman spectra alone; 3B2 + 6E, seen in both Raman and infrared spectra; and A2, seen in neither.", "Only a few kinds of bond are examined in naming a mode's motion, so it may also stretch others.", "The lines are at their harmonic, transverse frequencies. Stability away from Γ wasn't calculated. Intensities are areas, averaged over directions and for a mole of the formula as it's written. A relative one has the largest as 100, and is null where symmetry forbids the line. Brackets give the direction of the field that is absorbed. Only the main shares of the kinetic energy are given.", "The remaining notes are on the crystal's structure and ground state.", "The gap in r²SCAN+rVV10 is typically 20 to 30% too narrow, by our tests."], "values": {"infrared_active_lines": 9, "strongest_line_cm-1": 124, "its_intensity_km_per_mol": 173, "total_intensity_km_per_mol": 421, "highest_polar_longitudinal_frequency_cm-1": 365, "lines": [{"frequency_cm-1": 66, "symmetry": "E (⊥ c)", "relative_intensity": 30, "raman_active": true, "kinetic_energy": "Se 48%, Ba 40%", "motion": "shifts Se₂S groups"}, {"frequency_cm-1": 74, "symmetry": "A1", "relative_intensity": null, "raman_active": true, "kinetic_energy": "Se 80%, S 20%", "motion": "shifts Se₂S groups"}, {"frequency_cm-1": 75, "symmetry": "B1", "relative_intensity": null, "raman_active": true, "kinetic_energy": "Ba 92%"}, {"frequency_cm-1": 81, "symmetry": "E (⊥ c)", "relative_intensity": 14, "raman_active": true, "kinetic_energy": "Ba 83%"}, {"frequency_cm-1": 101, "symmetry": "E (⊥ c)", "relative_intensity": 4, "raman_active": true, "kinetic_energy": "Se 81%", "motion": "turns Se₂S groups"}, {"frequency_cm-1": 104, "symmetry": "B2 (∥ c)", "relative_intensity": 58, "raman_active": true, "kinetic_energy": "Ba 57%, Se 31%"}, {"frequency_cm-1": 123, "symmetry": "B1", "relative_intensity": null, "raman_active": true, "kinetic_energy": "Se 92%", "motion": "turns Se₂S groups"}, {"frequency_cm-1": 124, "symmetry": "E (⊥ c)", "relative_intensity": 100, "raman_active": true, "kinetic_energy": "Se 54%, S 24%, Ba 22%", "motion": "shifts Se₂S groups"}, {"frequency_cm-1": 131, "symmetry": "A2", "relative_intensity": null, "raman_active": false, "kinetic_energy": "Se 100%", "motion": "turns Se₂S groups"}, {"frequency_cm-1": 137, "symmetry": "A1", "relative_intensity": null, "raman_active": true, "kinetic_energy": "Se 91%", "motion": "bends Se₂S groups"}, {"frequency_cm-1": 143, "symmetry": "B2 (∥ c)", "relative_intensity": 7, "raman_active": true, "kinetic_energy": "Se 86%", "motion": "bends Se₂S groups"}, {"frequency_cm-1": 150, "symmetry": "E (⊥ c)", "relative_intensity": 0, "raman_active": true, "kinetic_energy": "S 68%, Se 30%", "motion": "turns Se₂S groups"}, {"frequency_cm-1": 330, "symmetry": "B2 (∥ c)", "relative_intensity": 10, "raman_active": true, "kinetic_energy": "S 66%, Se 34%", "motion": "stretches Se–S symmetrically"}, {"frequency_cm-1": 335, "symmetry": "A1", "relative_intensity": null, "raman_active": true, "kinetic_energy": "S 70%, Se 30%", "motion": "stretches Se–S symmetrically"}, {"frequency_cm-1": 364, "symmetry": "E (⊥ c)", "relative_intensity": 19, "raman_active": true, "kinetic_energy": "S 76%, Se 24%", "motion": "stretches Se–S antisymmetrically"}]}, "structure": {"cell": {"a": 7.139, "c": 4.301}, "sites": [["Ba", "2a", 0, 0, 0], ["Se", "4e", 0.1872, 0.6872, 0.4787], ["S", "2c", 0, 0.5, 0.1984]], "relaxed_in": "r²SCAN+rVV10", "starting_structure": "a calculated one from the Open Quantum Materials Database"}, "ground_state": {"method": "r²SCAN+rVV10", "program": "dft", "energy_above_hull_meV_per_atom": 52, "magnetic_order": "none"}, "notes_on_the_results": {"notes": ["The Born charges, as means over directions and each element's atoms, are 2.98 for Ba, −1.42 for Se and −0.14 for S. A line's dipole needn't follow from the mean Born charges, since their principal values run from −1.63 to −1.04 for Se and from −1.35 to 0.72 for S."]}, "run_times": {"this_property": ["r²SCAN+rVV10 finite-difference Γ-point phonons with their ground state (8 atoms, 90 k-points): 35 s on 16 vCPUs (AMD EPYC).", "r²SCAN DFPT permittivity and Born charges with their ground state (8 atoms, 90 k-points, further k-points of its own for the field's response): 25 s on 16 vCPUs (AMD EPYC).", "Together these used 16 vCPU-minutes."]}}